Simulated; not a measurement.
{"film": "Ru", "face": "Ru(10-15)", "precursor": "Ru(tmm)(CO)3", "co_reactants": ["HCOOH"], "abbreviations": {"tmm": "trimethylenemethane, C4H6"}, "about": "A calculated cycle of thermal atomic layer deposition (ALD), in growth on one face of the film itself, so it says nothing of nucleation on another material. Its values are calculated, and use a measurement only where they say so. The precursor and the process may never have been tried, and volatility wasn't calculated. * marks an adsorbed species, (g) a gas and (s) a solid. Formulas show which atoms are joined, and no multiple bonds.", "caveat": "In rev-vdW-DF2's tests of this slab with Cl, CO and an adatom, a finer k-mesh than the energies' moved an energy of adsorption by up to 0.01 eV (0.6%), a wider cell (where the site was the same) by 0.01 eV (0.6%), and more held layers by 0.13 eV (7.0%), where the percentages are of those energies' mean size.", "series": ["Thermal ALD on Ru(10-15) with HCOOH, in which the metal's precursor changes", "Thermal ALD on Ru(10-15) from Ru(tmm)(CO)3, in which the co-reactant changes", "Thermal ALD from Ru(tmm)(CO)3 and HCOOH, in which the film or its face changes"], "conditions": "Ru(tmm)(CO)3 at 10 Pa for 2 s, then HCOOH at 100 Pa for 10 s, each followed by 5 s in vacuum.", "method": {"slab": "The slab was cut from the crystal at rev-vdW-DF2's lattice (a = 2.711, c = 4.276 Å), and is 7.2 Å thick, with its lowest 50% of atoms held. It has narrow (0001) terraces, between steps of both close-packed sorts.", "dft": "Plane-wave PAW DFT in our DFT code. Each adsorbed fragment and each step was calculated alone on a slab about 11 to 14 Å wide. Learned potentials proposed poses and paths, and rev-vdW-DF2 gave the structures and the adsorbates' harmonic vibrations. r²SCAN+rVV10, optB88-vdW and RPBE are single points on those. optB88-vdW is close kin to rev-vdW-DF2, so their agreement shows little. RPBE has no dispersion, and can leave a molecule unbound on those structures, which acts as a false barrier to its landing, so its kinetics means little for bulky precursors.", "network": "The steps were listed by rule: the loss of each ligand, the scissions of small fragments, chosen transfers of H and of ligands, and the ways to volatile products. A step outside that list may be faster. A metal complex or silane that any of our cycles doses is taken only in the pose in which it lands, even where a step makes it on the face. Some have a form that is lower by 0.2 to about 2 eV, so such a step can be far too slow. A larger ligand breaks down only by the one or two routes that a rough search with the learned potential PET-MAD found easiest, and takes H in one order. That choice matters: for one Ru precursor, adding other cycles' carbon fragments cut the growth 7 to 600 times, and the precursor's own deposition thousands of times.", "rates": "Harmonic transition-state theory, on the adsorbates' own modes less a saddle's lowest, with those under 50 cm⁻¹ raised to that, and ideal gases with their full entropy. There's no tunnelling, and equivalent paths count once. Diffusion and a molecule's landing in its adsorbed state are assumed to have no barrier. An atom joins or leaves a solid, with no barrier, as a bare adatom. On a flat face a lone one usually lies well above the solid, so the last ligand may leave more easily at a real step or island. A metal atom can also do so with one of the face's O, as at a kink, and in a further run with one halogen. Either can give etching, which may or may not be real. Where DFT's layers of a compound film's own elements, or of Al or Zn, gather into islands, atoms also pass straight between those and the solids, which can speed etching as well as growth, though a step's values are a lone adatom's. Other atoms first have to leave theirs.", "simulation": "Our own mean-field rate equations, with 15 sites a nm² and nothing fitted to measurements, ran from the clean face for up to 100 cycles. Residues can go on building up for thousands, so even a growth that isn't marked as still changing may later fall, or stop. By-products never return, one with a metal, Si or B but no C or H leaves no faster than its vapour pressure in that functional allows (where it isn't also a reactant, and the calculated solids and 100 Pa of O2 can make it up; RPBE's is often many powers of ten above the others', and can give false etching), and the face keeps its structure. In a cycle, residues stay on top and block the face, and a solid that their chemical potentials favour is only noted. The precursor was also run by itself, on the steps that all its cycles on this face share, and once more with its metal's carbides, nitrides, oxides and phosphides free to grow and one atomic layer of the film within reach. Any carbon of its own can also become graphite, with no barrier, in a third such run, and in no other. In those three its own O, and its N except on a nitride, are crowded as its other fragments are. No other solid has a surface of its own, so the model can miss the growth of an oxide that ends a real window. The cycles ended sooner only where they repeated exactly, or were very slow to integrate. Any others are marked as still changing if their deposit varied by over 5% plus 0.005 atoms a nm² in the last 30, unless they swing. A swing's mean can depend on the time steps. Bare foreign adatoms that are under 1e-20 a site name no solid, unless the face also holds islands of them, or bare carbon chains.", "crowding": "A fragment's binding weakens as in DFT's layers of it, or of one with the same two or more atoms other than H, and steeply beyond the densest, which a small cell can make too sharp for a large ligand. Any other, and NH3, is raised by the layer's spreading pressure times its van der Waals footprint, and if it's volatile by at most its binding. Any attraction in DFT's layers is left out, unless single atoms gather into islands. A gas with a calculated vapour pressure counts as volatile above 1e-4 Pa, a sharp switch that can itself start or stop the growth. Only this cycle's own layers lend their curves, so another cycle on this face may crowd the same fragment differently. A molecule that may lie on top of the layer takes almost no room, so one that evaporates slowly can pile up past a layer. A metal complex's saddle is raised as its reactants are, and any other by the mean of its two sides. There are no hydrogen bonds between unlike species, so NH3 and H2O are hindered too much. In 5678 of our rev-vdW-DF2 calculations of a fragment or a saddle in a layer of another, made after this rule was chosen, the mean rise was 0.52 eV, and 0.80 eV by this rule, whose mean error was 0.50 eV (77% of the rises' mean size). 40% of those layers were of O, CO, Cl or F, and 75% on pure metals. A full layer can jam, since a step's products need their whole size in it, which can give a false lack of growth. Growth can be very sensitive to those sizes: making one residue 7% smaller cut one cycle's a hundredfold, and giving fragments that differ only in H their own sizes, in place of one, moved some onsets by over 200 K, in several functionals alike. The model also assumes that H crowds only H, that bare metal atoms crowd only each other, that a co-reactant's own O, N, halogen, Si, B, Al or Zn species crowd only each other (but for O beside a halide or oxide precursor), and that all the rest crowd each other. In DFT's layers those groups do crowd each other. The assumption stands in for a real layer's defects and for reactions on top of it, so the groups' amounts can add up to more than a real face holds. One further run has a single group. Where a layer was calculated in two cells, and its lone fragment binds more strongly in the wider one than in the narrower, that gain is left out, as is any smaller repulsion."}, "checks_against_measurements": ["This model missed our pass mark against published processes (70% of each outcome right, and temperatures within 50 K, better than guessing their median and 75% in order). So did an earlier version, whose cases guided its changes. It ran at its own doses, on flat faces, and is fitted to no case, but wasn't built blind to any. Growth counted, self-limited or not, at any temperature that the paper tried, unless one foreign solid stayed favoured. The figures are rev-vdW-DF2's. Its new cases are too few for a pass. Of 6 processes that grew the metal, it grew it in 3, but all of those are just old cases with one more dose. In 6 that grew an oxide or a nitride, it grew no metal, but nothing else either. For 7 precursors, its temperatures of decomposition were a mean 219 K from the published ones (42% of the absolute temperature; +162 K with its sign), or 120 K (23%; +40 K) if their carbon can become graphite, against 85 K for guessing their median. Many of the published ones are only upper bounds, and one is disputed. On the old cases, which are no test of the changes, it grew the metal in 19 of the 24 that did (RPBE in 4, and rev-vdW-DF2 in 2 if every adsorbate crowds every other), and wrongly in 3 of the 11 that didn't. It was off by 78 K (16%; +58 K) in 18 lowest reported temperatures of growth, against 47 K for guessing, and by 267 K (50%; +255 K) in 8 of decomposition, or 126 K (24%; +37 K) with graphite, against 86 K. Temperatures outside 50 to 650 °C count as those ends, and without graphite 9 of the 15 precursors didn't decompose below 650 °C. Most of the processes that grew the metal burn the ligands of Ru, Rh or Ir, and none confirms the model's growth from a chloride, or of a silicide or an aluminide.", "Against the tabulated enthalpies of 26 whole reactions of 12 precursors (halides, carbonyls and RuO₄), for each molecule of precursor, the mean absolute error was 1.57 eV (47% of the mean size) in rev-vdW-DF2, 1.59 (47%) in r²SCAN+rVV10, 1.94 (57%) in optB88-vdW and 1.76 (52%) in RPBE. Every one was too far uphill in every method, so the methods' spread doesn't show this error. VASP repeated three of them in all but RPBE, and was a further 0.05 to 0.36 eV uphill (2% to 13% of the error). In rev-vdW-DF2, 93 differences between them of over 0.3 eV (5.1 on average) were 15% off, and 95% had the right sign. So rev-vdW-DF2 missed our pass mark (0.5 eV and 15%). For 3 that burn two precursors' ligands, the mean absolute error was 5.53 eV (8.9% of the mean size) in rev-vdW-DF2, 4.46 (7.1%) in r²SCAN+rVV10, 5.67 (9.1%) in optB88-vdW and 4.88 (7.8%) in RPBE. So rev-vdW-DF2 missed our pass mark (the same).", "Against 15 barriers of small molecules on Ru, Rh, Ir and NiAl, derived from measurements (three are those of functionals that match molecular beams, one of them RPBE), the mean absolute error was 0.41 eV (46% of the mean size) in rev-vdW-DF2, 0.50 (55%) in r²SCAN+rVV10, 0.35 (39%) in optB88-vdW and 0.16 (18%) in RPBE. On average rev-vdW-DF2 put the 7 from the gas 0.56 eV (77%) too low, the 5 splittings on the surface 0.29 eV (31%) too low and the 3 recombinations 0.28 eV (22%) too high. In rev-vdW-DF2, 29 differences between them of over 0.2 eV (0.87 on average) were 58% off, and 86% had the right sign. So rev-vdW-DF2 missed our pass mark (0.2 eV and 25%, with differences under 50% off and 85% right in sign). RPBE met it. Trends between faces are barely tested. No measured case had a halogen, a precursor or a large ligand, or was on Mo or a silicide.", "Against 9 binding energies of H, O and small molecules on Ru, Rh and Ir, derived from measurements, the mean absolute error was 0.33 eV (29% of the mean size) in rev-vdW-DF2, 0.49 (43%) in r²SCAN+rVV10, 0.33 (29%) in optB88-vdW and 0.29 (25%) in RPBE. In rev-vdW-DF2, all of them were too strong. RPBE's error is mostly that of NH₃ and two alkanes, which it binds too weakly or not at all. In rev-vdW-DF2, 7 differences between them of over 0.2 eV (0.61 on average) were 25% off, and 100% had the right sign. So rev-vdW-DF2 missed our pass mark (0.2 eV and 25%, with differences under 50% off and 85% right in sign). Trends between faces are barely tested. No measured case had a halogen, a precursor or a large ligand, or was on Mo or a compound."], "this_network": {"fragments": 63, "steps": {"with a saddle": 95, "with no saddle on their lowest proposed path": 1}, "layers": 12}, "how_steps_are_given": "Each functional's list is the reaction energy and the barrier (electronic, in eV), and log10 of the rate constant per second at 200, 300 and 400 °C. All are for the bare face, and count from reactants that lie apart, so crowding changes them. A rate is the constant times each reactant's coverage, and a landing's is for one site at its dose's pressure. The bonds and the prefactor are rev-vdW-DF2's, and the prefactor goes with the electronic barrier at 300 °C. The lists of fastest steps rank only scissions, chosen transfers and desorption, and not additions or most other reverse steps, which may be faster.", "cycle": {"simulation": "rev-vdW-DF2's at 250 °C", "outcome": "self-limited growth", "its last cycle's balance for each Ru atom, to two figures, without traces but with side reactions, which an endless supply of gas can make huge": "Ru(tmm)(CO)3(g) + 9300 HCOOH(g) → Ru(s) + 8700 CO2(g) + 600 CO(g) + 8700 H2(g) + 590 H2O(g)", "route": "One closed route along that cycle's net flows, for one unit of Ru. Others run beside it, so its net reaction needn't be the balance.", "net": {"reaction": "Ru(tmm)(CO)3(g) + 4 HCOOH(g) → Ru(s) + 11 CO(g) + 7 H2(g)", "electronic energy, and free energy at 200, 300 and 400 °C with each gas at 1 bar, in eV": {"rev-vdW-DF2": [12.13, 1.56, -0.23, -2.04], "r²SCAN+rVV10": [13.22, 2.66, 0.86, -0.94], "optB88-vdW": [11.39, 0.83, -0.97, -2.77], "RPBE": [10.56, -0.01, -1.8, -3.61]}, "agreement": "The functionals disagree on the sign at 300 °C, where they differ by up to 2.66 eV, or 276% of its mean size.", "by_other_methods": {"about": "Enthalpy at 298 K, partly from measurement. The gases and the solid's free atoms are in each method, in Gaussians, with rev-vdW-DF2's vibrations. The atoms condense by their elements' measured enthalpies of sublimation (CRC Handbook, 2000), and a compound forms from its elements in rev-vdW-DF2. It has no spin–orbit coupling, whose lowering of a heavy atom would put deposition further downhill. No rate or simulation uses it. Against the tabulated enthalpies of 12 reductions of gaseous halides and oxides by H₂, the mean absolute error was 0.46 eV (20% of the mean size) in ωB97M-V, 0.55 (23%) in ωB97M(2) and 0.35 (15%) in CCSD(T). So ωB97M-V missed our pass mark (0.5 eV and 15%). On the 26 reactions by which the slabs' methods were checked, the mean absolute error was 0.72 eV (21% of the mean size) in ωB97M-V, 0.85 (25%) in ωB97M(2) and 0.32 (9.4%) in CCSD(T). On the 3 that burn ligands, the mean absolute error was 1.68 eV (2.7% of the mean size) in ωB97M-V, 1.68 (2.7%) in ωB97M(2) and 0.32 (2.1%) in CCSD(T) (on the 1 that gave a value). No scored case had Rh or Ir.", "enthalpy_at_25_°C_eV": {"CCSD(T)": 6.95, "ωB97M-V": 7.03, "ωB97M(2)": 7.66}}}, "doses": [{"dose": "Ru(tmm)(CO)3", "sum": "Ru(tmm)(CO)3(g) + 2 O* → Ru(s) + 5 CO(g) + 3 H2(g) + C2*", "steps": [{"step": "Ru(tmm)(CO)3(g) → Ru(tmm)(CO)3*", "rev-vdW-DF2": [-4.77, 0.0, 3.7, 3.7, 3.6], "r²SCAN+rVV10": [-5.42, 0.0, 3.7, 3.7, 3.6], "optB88-vdW": [-4.58, 0.0, 3.7, 3.7, 3.6], "RPBE": [-2.24, 0.0, 3.7, 3.7, 3.6]}, {"step": "Ru(tmm)(CO)3* → Ru(CH2C(CH)CH2)(CO)3* + H*", "rev-vdW-DF2": [-0.66, 7.5, 8.6, 9.3], "r²SCAN+rVV10": [-0.69, 0.73, 7.3, 8.4, 9.2], "optB88-vdW": [-0.62, 0.83, 6.3, 7.5, 8.5], "RPBE": [-0.69, 0.84, 6.1, 7.4, 8.3], "bonds_at_the_saddle": "C–H 1.57 Å", "log10_prefactor": 14.8}, {"step": "Ru(CH2C(CH)CH2)(CO)3* → Ru(CO)3* + CH2C(CH)CH2*", "rev-vdW-DF2": [-0.48, 0.42, 8.8, 9.4, 9.9], "r²SCAN+rVV10": [-0.61, 0.36, 9.4, 10.0, 10.4], "optB88-vdW": [-0.38, 0.48, 8.2, 9.0, 9.5], "RPBE": [-0.42, 0.58, 7.1, 8.1, 8.8], "bonds_at_the_saddle": "Ru–C 2.71 Å", "log10_prefactor": 13.2}, {"step": "Ru(CO)3* → Ru(CO)2* + CO*", "rev-vdW-DF2": [-0.32, 0.03, 12.9, 13.0, 13.0], "r²SCAN+rVV10": [-0.32, 0.05, 12.7, 12.8, 12.9], "optB88-vdW": [-0.2, 0.03, 13.0, 13.0, 13.1], "RPBE": [-0.12, 0.01, 13.0, 13.1, 13.1], "bonds_at_the_saddle": "Ru–C 2.19 Å", "log10_prefactor": 13.3}, {"step": "CH2C(CH)CH2* → CH2C(C)CH2* + H*", "rev-vdW-DF2": [-0.76, 0.03, 13.0, 13.1, 13.1], "r²SCAN+rVV10": [-0.81, 0.02, 13.0, 13.1, 13.1], "optB88-vdW": [-0.8, 0.03, 13.0, 13.1, 13.1], "RPBE": [-0.77, 0.04, 13.0, 13.1, 13.1], "bonds_at_the_saddle": "C–H 1.45 Å", "log10_prefactor": 13.3}, {"step": "CH2C(C)CH2* → CH2C(C)CH* + H*", "rev-vdW-DF2": [0.58, 1.2, 1.8, 3.8, 5.3], "r²SCAN+rVV10": [0.55, 1.24, 1.4, 3.5, 5.0], "optB88-vdW": [0.63, 1.28, 1.0, 3.2, 4.7], "RPBE": [0.62, 1.26, 1.2, 3.3, 4.8], "bonds_at_the_saddle": "C–H 1.63 Å", "log10_prefactor": 14.4}, {"step": "CH2C(C)CH* → CH2C(C)C* + H*", "rev-vdW-DF2": [-0.11, 0.54, 9.0, 9.8, 10.3], "r²SCAN+rVV10": [-0.21, 0.5, 9.4, 10.1, 10.6], "optB88-vdW": [-0.01, 0.66, 7.7, 8.7, 9.4], "RPBE": [0.01, 0.69, 7.4, 8.5, 9.2], "bonds_at_the_saddle": "C–H 1.65 Å", "log10_prefactor": 14.5}, {"step": "Ru(CO)2* → Ru(CO)* + CO*", "rev-vdW-DF2": [-0.23, 0.05, 11.8, 12.0, 12.0], "r²SCAN+rVV10": [-0.3, 0.03, 12.1, 12.2, 12.2], "optB88-vdW": [-0.16, 0.02, 12.1, 12.2, 12.2], "RPBE": [0.05, 0.05, 11.8, 11.9, 12.0], "bonds_at_the_saddle": "Ru–C 2.24 Å", "log10_prefactor": 12.4}, {"step": "CH2C(C)C* → CHC(C)C* + H*", "rev-vdW-DF2": [0.63, 1.08, 3.4, 5.1, 6.3], "r²SCAN+rVV10": [0.61, 1.11, 3.1, 4.9, 6.1], "optB88-vdW": [0.7, 1.19, 2.2, 4.2, 5.5], "RPBE": [0.7, 1.22, 2.0, 4.0, 5.3], "bonds_at_the_saddle": "C–H 1.72 Å", "log10_prefactor": 14.7}, {"step": "CHC(C)C* → CHCC* + C*", "rev-vdW-DF2": [-1.18, 0.61, 7.2, 8.3, 9.1], "r²SCAN+rVV10": [-1.29, 0.68, 6.5, 7.8, 8.6], "optB88-vdW": [-1.16, 0.69, 6.4, 7.6, 8.5], "RPBE": [-1.2, 0.67, 6.6, 7.8, 8.6], "bonds_at_the_saddle": "C–C 1.91 Å", "log10_prefactor": 13.7}, {"step": "CHCC* → C2* + CH*", "rev-vdW-DF2": [-0.59, 1.07, 2.0, 3.9, 5.2], "r²SCAN+rVV10": [-0.72, 1.1, 1.6, 3.6, 5.0], "optB88-vdW": [-0.48, 1.13, 1.3, 3.3, 4.8], "RPBE": [-0.44, 1.18, 0.7, 2.9, 4.4], "bonds_at_the_saddle": "C–C 2.01 Å", "log10_prefactor": 13.3}, {"step": "Ru(CO)* → Ru* + CO*", "rev-vdW-DF2": [-0.05, 0.19, 10.5, 10.8, 11.1], "r²SCAN+rVV10": [-0.1, 0.19, 10.5, 10.8, 11.1], "optB88-vdW": [-0.01, 0.19, 10.5, 10.9, 11.1], "RPBE": [0.27, 0.27, 9.6, 10.1, 10.5], "bonds_at_the_saddle": "Ru–O 2.94 Å", "log10_prefactor": 12.5}, {"step": "CH* → C* + H*", "rev-vdW-DF2": [-0.01, 0.87, 5.1, 6.5, 7.5], "r²SCAN+rVV10": [-0.07, 0.88, 5.0, 6.5, 7.5], "optB88-vdW": [0.03, 0.93, 4.4, 6.0, 7.1], "RPBE": [0.01, 0.92, 4.6, 6.1, 7.2], "bonds_at_the_saddle": "C–H 1.57 Å", "log10_prefactor": 14.2}, {"step": "C* + O* → CO*", "times": "2", "rev-vdW-DF2": [0.33, 1.22, -0.2, 2.0, 3.6], "r²SCAN+rVV10": [0.4, 1.34, -1.5, 1.0, 2.7], "optB88-vdW": [0.28, 1.19, 0.2, 2.4, 3.9], "RPBE": [0.35, 1.28, -0.9, 1.5, 3.2], "bonds_at_the_saddle": "C–O 1.93 Å", "log10_prefactor": 12.8}, {"step": "CO* → CO(g)", "times": "5", "rev-vdW-DF2": [2.17, 2.17, -6.0, -2.1, 0.7], "r²SCAN+rVV10": [2.4, 2.4, -8.5, -4.1, -1.1], "optB88-vdW": [2.03, 2.03, -4.6, -0.9, 1.7], "RPBE": [1.42, 1.42, 2.0, 4.5, 6.3], "log10_prefactor": 17.0}, {"step": "2 H* → H2*, with no saddle by assumption", "times": "3", "note": "Many starts of H2* fell apart as they relaxed on the learned potential PET-MAD, so the simulation lets it split and rejoin with no saddle, beside any path that has one. DFT didn't test that.", "reaction_energy_eV": {"rev-vdW-DF2": 0.68, "r²SCAN+rVV10": 0.75, "optB88-vdW": 0.67, "RPBE": 0.64}}, {"step": "H2* → H2(g)", "times": "3", "rev-vdW-DF2": [0.61, 0.61, 7.9, 9.0, 9.7], "r²SCAN+rVV10": [0.76, 0.76, 6.3, 7.6, 8.5], "optB88-vdW": [0.55, 0.55, 8.5, 9.5, 10.1], "RPBE": [0.41, 0.41, 10.0, 10.7, 11.1], "log10_prefactor": 14.3}, {"step": "Ru* → Ru(s)", "reaction_energy_eV": {"rev-vdW-DF2": -0.42, "r²SCAN+rVV10": -0.42, "optB88-vdW": -0.39, "RPBE": -0.36}}]}, {"dose": "HCOOH", "sum": "4 HCOOH(g) + C2* → 6 CO(g) + 4 H2(g) + 2 O*", "steps": [{"step": "HCOOH(g) → HCOOH*", "times": "4", "rev-vdW-DF2": [-1.31, 0.0, 5.1, 5.0, 5.0], "r²SCAN+rVV10": [-1.6, 0.0, 5.1, 5.0, 5.0], "optB88-vdW": [-1.29, 0.0, 5.1, 5.0, 5.0], "RPBE": [-0.52, 0.0, 5.1, 5.0, 4.7]}, {"step": "HCOOH* → COOH* + H*", "times": "4", "rev-vdW-DF2": [-0.53, 0.19, 11.6, 11.9, 12.1], "r²SCAN+rVV10": [-0.54, 0.24, 11.1, 11.5, 11.7], "optB88-vdW": [-0.53, 0.19, 11.6, 11.9, 12.1], "RPBE": [-0.65, 0.16, 12.0, 12.2, 12.4], "bonds_at_the_saddle": "C–H 1.14 Å", "log10_prefactor": 13.6}, {"step": "COOH* → CO* + OH*", "times": "4", "rev-vdW-DF2": [-1.21, 0.39, 9.8, 10.5, 10.9], "r²SCAN+rVV10": [-1.35, 0.42, 9.5, 10.2, 10.7], "optB88-vdW": [-1.16, 0.35, 10.2, 10.8, 11.2], "RPBE": [-0.84, 0.37, 10.0, 10.6, 11.1], "bonds_at_the_saddle": "C–O 1.62 Å", "log10_prefactor": 13.9}, {"step": "OH* → H* + O*", "times": "4", "rev-vdW-DF2": [-0.39, 0.87, 5.5, 6.8, 7.7], "r²SCAN+rVV10": [-0.43, 0.95, 4.7, 6.1, 7.1], "optB88-vdW": [-0.38, 0.94, 4.7, 6.1, 7.2], "RPBE": [-0.34, 1.01, 4.0, 5.6, 6.7], "bonds_at_the_saddle": "O–H 1.42 Å", "log10_prefactor": 14.4}, {"step": "C2* + O* → CCO*", "rev-vdW-DF2": [0.94, 2.08, -9.1, -5.3, -2.5], "r²SCAN+rVV10": [1.05, 2.27, -11.1, -6.9, -3.9], "optB88-vdW": [0.93, 2.06, -9.0, -5.1, -2.4], "RPBE": [0.85, 2.01, -8.4, -4.7, -2.0], "bonds_at_the_saddle": "C–O 1.93 Å", "log10_prefactor": 13.0}, {"step": "CCO* → CO* + C*", "rev-vdW-DF2": [-0.47, 0.57, 8.2, 9.2, 9.9], "r²SCAN+rVV10": [-0.55, 0.64, 7.4, 8.6, 9.4], "optB88-vdW": [-0.4, 0.54, 8.5, 9.5, 10.2], "RPBE": [-0.33, 0.44, 9.6, 10.4, 10.9], "bonds_at_the_saddle": "C–C 1.89 Å", "log10_prefactor": 14.2}, {"step": "C* + O* → CO*", "values": "as above"}, {"step": "CO* → CO(g)", "times": "6", "values": "as above"}, {"step": "2 H* → H2*, with no saddle by assumption", "times": "4", "values": "as above"}, {"step": "H2* → H2(g)", "times": "4", "values": "as above"}]}]}, "competing_reactions": {"fastest_steps_of_each_reactant_and_ligand": {"Ru(tmm)(CO)3*": [{"step": "Ru(tmm)(CO)3* → Ru(CO)3* + tmm*", "note": "Its lowest proposed path had no saddle. Any further barrier is the height of a pose on that path over the lowest one.", "rev-vdW-DF2": [-0.83, 0.25, 12.3, 12.6, 12.9], "r²SCAN+rVV10": [-0.87, 0.26, 12.2, 12.6, 12.9], "optB88-vdW": [-0.87, 0.34, 11.3, 11.8, 12.2], "RPBE": [-1.05, 0.19, 12.9, 13.1, 13.1], "log10_prefactor": 14.8}, {"step": "Ru(tmm)(CO)3* → Ru(tmm)(CO)2* + CO*", "rev-vdW-DF2": [-1.01, 0.14, 11.5, 11.7, 11.9], "r²SCAN+rVV10": [-1.14, 0.13, 11.6, 11.8, 11.9], "optB88-vdW": [-0.92, 0.16, 11.4, 11.6, 11.7], "RPBE": [-0.73, 0.27, 10.2, 10.6, 10.9], "bonds_at_the_saddle": "Ru–O 2.39 Å", "log10_prefactor": 13.0}, {"step": "Ru(tmm)(CO)3* → Ru(CH2C(CH)CH2)(CO)3* + H*", "values": "as above"}, {"step": "Ru(tmm)(CO)3* → Ru(tmm)(CO)3(g)", "rev-vdW-DF2": [4.77, 4.77, -32.4, -23.5, -17.3], "r²SCAN+rVV10": [5.42, 5.42, -39.3, -29.2, -22.1], "optB88-vdW": [4.58, 4.58, -30.4, -21.8, -15.9], "RPBE": [2.24, 2.24, -5.4, -1.2, 1.7], "log10_prefactor": 18.5}], "HCOOH*": [{"step": "HCOOH* → COOH* + H*", "values": "as above"}, {"step": "HCOOH* → HCOO* + H*", "rev-vdW-DF2": [-1.26, 0.47, 10.9, 11.5, 11.9], "r²SCAN+rVV10": [-1.32, 0.6, 9.5, 10.3, 10.9], "optB88-vdW": [-1.31, 0.44, 11.3, 11.8, 12.2], "RPBE": [-1.34, 0.38, 11.8, 12.3, 12.6], "bonds_at_the_saddle": "O–H 1.39 Å", "log10_prefactor": 15.6}, {"step": "HCOOH* → HCO* + OH*", "rev-vdW-DF2": [-1.05, 0.44, 9.0, 9.8, 10.3], "r²SCAN+rVV10": [-1.16, 0.48, 8.6, 9.4, 10.0], "optB88-vdW": [-0.97, 0.39, 9.5, 10.2, 10.7], "RPBE": [-0.74, 0.43, 9.1, 9.9, 10.4], "bonds_at_the_saddle": "C–O 1.95 Å", "log10_prefactor": 13.6}, {"step": "HCOOH* → HCOOH(g)", "rev-vdW-DF2": [1.31, 1.31, 3.7, 6.0, 7.6], "r²SCAN+rVV10": [1.6, 1.6, 0.6, 3.4, 5.4], "optB88-vdW": [1.29, 1.29, 3.9, 6.2, 7.7], "RPBE": [0.52, 0.52, 12.0, 12.9, 13.1], "log10_prefactor": 17.5}], "tmm*": [{"step": "tmm* → CH2C(CH)CH2* + H*", "rev-vdW-DF2": [-0.32, 0.62, 8.3, 9.2, 9.8], "r²SCAN+rVV10": [-0.43, 0.61, 8.4, 9.3, 9.9], "optB88-vdW": [-0.13, 7.3, 8.4, 9.1], "RPBE": [-0.06, 0.84, 6.0, 7.2, 8.1], "bonds_at_the_saddle": "C–H 1.66 Å", "log10_prefactor": 14.6}], "CO*": [{"step": "CO* → C* + O*", "rev-vdW-DF2": [-0.33, 0.89, 3.5, 5.1, 6.2], "r²SCAN+rVV10": [-0.4, 0.94, 3.0, 4.7, 5.9], "optB88-vdW": [-0.28, 0.9, 3.3, 5.0, 6.1], "RPBE": [-0.35, 0.93, 3.1, 4.8, 6.0], "bonds_at_the_saddle": "C–O 1.93 Å", "log10_prefactor": 13.0}, {"step": "CO* → CO(g)", "values": "as above"}]}, "the_precursor_alone": {"about": "One dose and purge of the precursor on the clean face at 400 °C, in rev-vdW-DF2's simulation.", "gases_given_off_less_taken_up_per_nm2": {"H2(g)": 14, "CO(g)": 14, "Ru(tmm)(CO)3(g)": -4.6, "CO2(g)": 0.017}, "left_on_each_nm2": {"C2*": 9.2}, "one_of_its_routes": "Ru(tmm)(CO)3(g) → Ru(s) + 3 CO(g) + 3 H2(g) + 2 C2*", "steps": [{"step": "Ru(tmm)(CO)3(g) → Ru(tmm)(CO)3*", "values": "as above"}, {"step": "Ru(tmm)(CO)3* → Ru(CO)3* + tmm*", "values": "as above"}, {"step": "Ru(CO)3* → Ru(CO)2* + CO*", "values": "as above"}, {"step": "tmm* → CH2C(CH)CH2* + H*", "values": "as above"}, {"step": "CH2C(CH)CH2* → CH2C(C)CH2* + H*", "values": "as above"}, {"step": "CH2C(C)CH2* → CH2C(C)CH* + H*", "values": "as above"}, {"step": "CH2C(C)CH* → CH2C(C)C* + H*", "values": "as above"}, {"step": "Ru(CO)2* → Ru(CO)* + CO*", "values": "as above"}, {"step": "CH2C(C)C* → CHC(C)C* + H*", "values": "as above"}, {"step": "CHC(C)C* → CCC* + CH*", "rev-vdW-DF2": [-0.85, 0.62, 7.1, 8.2, 9.0], "r²SCAN+rVV10": [-0.93, 0.63, 7.0, 8.1, 8.9], "optB88-vdW": [-0.82, 0.61, 7.2, 8.3, 9.1], "RPBE": [-0.79, 0.62, 7.2, 8.2, 9.0], "bonds_at_the_saddle": "C–C 2.02 Å", "log10_prefactor": 13.7}, {"step": "Ru(CO)* → Ru* + CO*", "values": "as above"}, {"step": "CCC* → C2* + C*", "rev-vdW-DF2": [-0.92, 0.94, 3.4, 5.1, 6.3], "r²SCAN+rVV10": [-1.08, 0.9, 3.9, 5.5, 6.6], "optB88-vdW": [-0.82, 1.04, 2.4, 4.2, 5.5], "RPBE": [-0.85, 1.0, 2.8, 4.6, 5.9], "bonds_at_the_saddle": "C–C 1.91 Å", "log10_prefactor": 13.4}, {"step": "CO* → CO(g)", "times": "3", "values": "as above"}, {"step": "CH* → C* + H*", "values": "as above"}, {"step": "2 C* → C2*", "rev-vdW-DF2": [-0.15, 1.61, -4.4, -1.4, 0.7], "r²SCAN+rVV10": [-0.09, 1.7, -5.4, -2.3, 0.0], "optB88-vdW": [-0.25, 1.46, -2.9, -0.1, 1.8], "RPBE": [-0.17, 1.54, -3.7, -0.8, 1.2], "bonds_at_the_saddle": "C–C 2.25 Å", "log10_prefactor": 12.7}, {"step": "2 H* → H2*, with no saddle by assumption", "times": "3", "values": "as above"}, {"step": "H2* → H2(g)", "times": "3", "values": "as above"}, {"step": "Ru* → Ru(s)", "values": "as above"}]}, "by_thermodynamics": {"about": "Each reactant's most favourable overall reaction by itself or with the film, whatever its rate, among the calculated solids and this network's gases, by rev-vdW-DF2's free energy at 300 °C.", "Ru(tmm)(CO)3": {"reaction": "Ru(tmm)(CO)3(g) → Ru(s) + 4 C(s) + 3/2 CO2(g) + 3/2 CH4(g)", "electronic energy, and free energy at 200, 300 and 400 °C with each gas at 1 bar, in eV": {"rev-vdW-DF2": [-3.36, -4.34, -4.53, -4.72], "r²SCAN+rVV10": [-3.42, -4.4, -4.59, -4.78], "optB88-vdW": [-3.28, -4.26, -4.45, -4.64], "RPBE": [-2.65, -3.63, -3.83, -4.01]}, "agreement": "The functionals agree on the sign at 300 °C, where they differ by up to 0.76 eV, or 17% of its mean size."}, "HCOOH": {"reaction": "HCOOH(g) → 3/4 CO2(g) + 1/4 CH4(g) + 1/2 H2O(g)", "electronic energy, and free energy at 200, 300 and 400 °C with each gas at 1 bar, in eV": {"rev-vdW-DF2": [-0.48, -0.78, -0.84, -0.9], "r²SCAN+rVV10": [-0.51, -0.81, -0.87, -0.93], "optB88-vdW": [-0.5, -0.8, -0.86, -0.92], "RPBE": [-0.62, -0.92, -0.98, -1.04]}, "agreement": "The functionals agree on the sign at 300 °C, where they differ by up to 0.14 eV, or 16% of its mean size."}}, "decomposition_in_the_gas": {"method": "Single points in Gaussian bases in our DFT code, on PBE0-D3(BJ) structures, for the single steps that a search with the learned potential OrbMol-v2 found likeliest. Saddles have transition-state theory's rates, and bonds that break without one a ceiling, from rejoining at every collision. The rates are for 10 Pa of the vapour in 100 Pa of N2, and are forward ones alone, so less is lost where the products rejoin. Surfaces, chains and routes of several steps aren't counted, and can be far faster. Against 5 measured rates of silanes' and aluminium alkyls' eliminations at high pressure, the rates were off by a mean factor of 18.1 in ωB97M-V, 19.8 in PBE0-D3(BJ) and 86.0 in r²SCAN-D4. As free-energy barriers, in ωB97M-V, 8 differences between them of over 0.2 eV (0.68 on average) were 29% off, and 100% had the right sign. So ωB97M-V missed our pass mark (tenfold, with differences under 50% off and 85% right in sign). No transition metal's rate was checked, nor the slowing at low pressure. These rates aren't in the simulation.", "Ru(tmm)(CO)3": {"fastest_at_400_°C": "Ru(tmm)(CO)3 → Ru(tmm)(CO)2 + CO", "log10 of a ceiling on the calculated channels' forward rate per second at 200, 300 and 400 °C": {"ωB97M-V": [-0.9, 2.5, 4.6], "PBE0-D3(BJ)": [-3.2, 0.6, 3.2], "r²SCAN-D4": [-3.7, 0.2, 2.9], "ωB97M(2)": [-2.6, 1.1, 3.6], "CCSD(T)": [-1.5, 2.0, 4.3]}}, "HCOOH": {"fastest_at_400_°C": "HCOOH → H2O + CO", "log10 of the calculated channels' forward rate per second at 200, 300 and 400 °C": {"ωB97M-V": [-18.4, -13.1, -9.4], "PBE0-D3(BJ)": [-18.0, -12.8, -9.1], "r²SCAN-D4": [-16.7, -11.7, -8.2], "ωB97M(2)": [-18.3, -13.0, -9.3], "CCSD(T)": [-18.4, -13.1, -9.3]}}}}, "simulated_growth": {"about": "Simulated every 25 °C. Growth is the metal's atoms a nm² in the last cycle, and counts from 0.15. It's unlimited, as in chemical vapour deposition, if it's over 30 or if a dose of the precursor by itself still deposits over a quarter as much after 200 to 1,900 s of it, on the shared steps, which lack any traps or routes that this cycle's add. That deposit may then still be changing, by tenfold or more. What one reactant deposits otherwise is named at about that share, and etching is a net loss of the metal. Such rates assume an endless supply of gas. Self-limited growth needn't be saturated, since the cycle may clear the residues that stop a reactant by itself. A window is where growth is self-limited, the metal's share of the deposit is within 9 at.% of the film's, the precursor doesn't go on depositing with its residues, and no foreign solid is named. One is named only if it's favoured at the end of every dose (in unlimited growth, of the precursor's), among the elements and the incomplete set of compounds, nearly all binary, that were calculated. The face also has to hold over one atom a nm² of each of its foreign elements, even if only in whole ligands, so a solid may be favoured within a window too. Of several, the one that gains most for each of its atoms is named, though another may be more stable. Where the cycles swing, and no solid passes that test in all of them, one that passes it in over half of them is named. All four functionals put every checked deposition from a halide, a carbonyl or RuO4 too far uphill, by about half of its enthalpy's mean size, so a lack of growth, or etching, may be false even where they agree.", "doubt": "In the model all sites are alike, and each fragment and top has the best place that was found, so on this face every site can act as the step's edge, and the terraces have no paths of their own. As the precursor lands, a ligand already lets go of much of its hold on the metal, so its binding includes that, and its first barriers aren't those of the whole molecule. Whether a search finds such a form is partly chance, and can make similar precursors' binding differ by over 2 eV. The precursor's carbon has no sink in the model's main runs, so any that stays shuts the face, and limits the growth by assumption. A lack of deposition by the precursor alone, or a window's upper end, is therefore no sign that it's stable. In the other limit, if its carbon can also become graphite with no barrier, which may be too easy, the precursor alone first goes on depositing at 125 °C in rev-vdW-DF2. Only bare C atoms and chains become graphite, so any other fragments can jam the face, and delay that by over 100 K. At 450 °C in r²SCAN+rVV10; 300 to 400 °C in optB88-vdW; 400 °C in RPBE the cycles don't settle, but swing, and their mean is given. Such swings need the model's uniform layer, and may not be real. Whether rev-vdW-DF2 has a window rests on which adsorbates are assumed to crowd each other.", "rev-vdW-DF2": {"outcomes": {"50 to 200 °C": "no growth of Ru, with solid C favoured", "225 to 250 °C": "self-limited growth", "275 to 400 °C": "no growth of Ru, with solid C favoured", "425 to 450 °C": "self-limited growth, with solid C favoured", "475 to 650 °C": "self-limited growth"}, "°C": [100, 150, 200, 250, 300, 350, 400], "Ru in a cycle": [0, 0, 0, 3.7, 0.011, 0.045, 0.12], "Ru from the precursor alone, with no sink for its carbon": [0.0051, 0, 0, 0, 0, 0, 0], "Ru from the precursor alone, if its residues can form solids, and its carbon graphite, with no barrier": [0.081, 6.2, 61, 980, 10000, 69000, 130000], "C left in broken ligands by its first dose": [15, 17, 17, 18, 18, 18, 18], "at_200_°C_where_the_cycles_give_no_growth": {"left_on_each_nm2": {"C2*": 9.1, "O*": 4.3}, "most_limiting_step": "The face is still slowly filling with C and O, of which the doses remove less than they bring."}}, "r²SCAN+rVV10": {"outcomes": {"50 to 375 °C": "no growth of Ru, with solid C favoured", "400 to 425 °C": "self-limited growth, with solid C favoured", "450 to 650 °C": "self-limited growth"}, "°C": [100, 150, 200, 250, 300, 350, 400], "Ru in a cycle": [0, 0, 0.0091, 0, 0.015, 0.076, 0.2], "Ru from the precursor alone, with no sink for its carbon": [0, 0, 0, 0, 0, 0, 0], "Ru from the precursor alone, if its residues can form solids, and its carbon graphite, with no barrier": [0.0097, 1.3, 17, 260, 3000, 24000, 130000], "where_the_layer_swings_from_cycle_to_cycle_so_that_the_last_ones'_mean_is_given": "425 to 475 °C", "C left in broken ligands by its first dose": [16, 16, 18, 18, 18, 19, 19], "at_375_°C_where_the_cycles_give_no_growth": {"left_on_each_nm2": {"C2*": 9.2, "O*": 3.9}, "most_limiting_step": "COOH* → CO* + OH*, in the dose and purge of HCOOH. Its barrier on the bare face is 0.42 eV. Made ten times faster both ways, it raises the growth a few cycles later from 0.14 to 0.36, the most of 22 tried that pile up no residue. Over the last 20 of 200 more cycles the mean growth is 0.36 with that haste, and 0.14 without."}}, "optB88-vdW": {"outcomes": {"50 to 175 °C": "no growth of Ru, with solid C favoured", "200 to 275 °C": "self-limited growth", "300 to 375 °C": "self-limited growth, with solid C favoured", "400 to 650 °C": "self-limited growth"}, "°C": [100, 150, 200, 250, 300, 350, 400], "Ru in a cycle": [0, 0, 0.65, 5.9, 0.41, 0.89, 3.0], "Ru from the precursor alone, with no sink for its carbon": [0, 0, 0, 0, 0, 0, 0], "Ru from the precursor alone, if its residues can form solids, and its carbon graphite, with no barrier": [0.013, 1.5, 19, 290, 3200, 24000, 130000], "where_the_layer_swings_from_cycle_to_cycle_so_that_the_last_ones'_mean_is_given": "300 to 400 °C", "C left in broken ligands by its first dose": [15, 15, 17, 18, 18, 18, 18], "at_175_°C_where_the_cycles_give_no_growth": {"left_on_each_nm2": {"O*": 8.2, "C2*": 4.2, "CHCC*": 3.0, "H*": 0.056}, "most_limiting_step": "CHCC* → C2* + CH*, in the dose and purge of HCOOH. Its barrier on the bare face is 1.13 eV. Made ten times faster both ways, it raises the growth a few cycles later from 0.0079 to 0.18, the most of 22 tried that pile up no residue. Over the last 20 of 200 more cycles the mean growth is 0.16 with that haste, and 0.004 without."}}, "RPBE": {"outcomes": {"50 to 100 °C": "no growth of Ru, with solid C favoured", "125 °C": "no growth of Ru", "150 to 375 °C": "no growth of Ru, with solid C favoured", "400 °C": "self-limited growth, with solid C favoured", "425 to 650 °C": "self-limited growth"}, "°C": [100, 150, 200, 250, 300, 350, 400], "Ru in a cycle": [0, 0, 0, 0, 0, 0.018, 0.4], "Ru from the precursor alone, with no sink for its carbon": [0.0084, 0, 0, 0, 0, 0, 0], "Ru from the precursor alone, if its residues can form solids, and its carbon graphite, with no barrier": [0.052, 3.6, 35, 420, 4200, 29000, 130000], "where_the_layer_swings_from_cycle_to_cycle_so_that_the_last_ones'_mean_is_given": "400 °C", "C left in broken ligands by its first dose": [12, 13, 15, 15, 14, 14, 13], "at_375_°C_where_the_cycles_give_no_growth": {"left_on_each_nm2": {"C2*": 6.0, "Ru*": 0.057}, "most_limiting_step": "C2* → 2 C*, in the dose and purge of HCOOH. Its barrier on the bare face is 1.71 eV. Made ten times faster both ways, it raises the growth a few cycles later from 0.028 to 0.061, the most of 28 tried that pile up no residue. Over the last 20 of 200 more cycles the mean growth is 0.097 with that haste, and 0.028 without."}}, "rev-vdW-DF2, if every adsorbate crowds every other": {"50 to 650 °C": "no growth of Ru, with solid C favoured"}}, "one_simulated_cycle": {"about": "Cycle 10 of rev-vdW-DF2's simulation at 250 °C, on each nm². Only the largest amounts are given.", "doses": [{"dose": "Ru(tmm)(CO)3", "gases_given_off_less_taken_up": {"CO(g)": 16, "H2(g)": 11, "Ru(tmm)(CO)3(g)": -3.7}, "left_after_its_purge": {"C2*": 8.3, "O*": 0.17, "C*": 0.11}}, {"dose": "HCOOH", "gases_given_off_less_taken_up": {"HCOOH(g)": -34000, "H2(g)": 32000, "CO2(g)": 32000, "CO(g)": 2200, "H2O(g)": 2200}, "left_after_its_purge": {"O*": 5.1, "C2*": 3.5}}]}, "simulated_window_up_to_400_°C": {"rev-vdW-DF2": "225 to 250 °C", "r²SCAN+rVV10": "none", "optB88-vdW": "200 to 275 and 400 °C", "RPBE": "none", "agreement": "The functionals disagree on whether there is one.", "rev-vdW-DF2, if every adsorbate crowds every other": "none", "what the precursor's own deposition leaves of each window if its carbon can also become graphite with no barrier": {"rev-vdW-DF2": "none", "optB88-vdW": "none"}, "caveat": "Within rev-vdW-DF2's window, a long dose of the precursor by itself favours solid C. It might go on decomposing on that solid, which the model can't show, so a real window may end far lower.", "solids_within_a_cycle": "At 250 °C rev-vdW-DF2 favours solid C after Ru(tmm)(CO)3, by 0.94 eV an atom. The model keeps such atoms on top, for another dose to remove, so a real film may be less pure, or that solid.", "self-limited growth, without the window's other conditions": {"rev-vdW-DF2": "225 to 250 °C", "r²SCAN+rVV10": "400 °C", "optB88-vdW": "200 to 400 °C", "RPBE": "400 °C"}}}